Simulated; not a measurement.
{"material": "amorphous Ge₁₆Se₇₅S₉", "family": "selector and phase-change alloys", "design": {"base": "Se", "second": "Ge", "second_percent": 16, "third": "S", "third_percent": 9, "fourth": null, "fourth_percent": 0}, "nominal_atomic_percent": {"Ge": 16.0, "S": 9.0, "Se": 75.0}, "method": "One cell of this glass, which learned potentials quenched from the melt and DFT then relaxed. One cell's values scatter about the glass's. The melts were cooled under a load, which was chosen to bring six trial glasses near their measured densities. So fast a quench leaves more disorder than a real glass has, and the composition may really crystallise or unmix. VASP then calculated the cells in r²SCAN+rVV10 at one k-point, without spin. A cell counts as relaxed if no force is over 0.15 eV/Å. A learned potential proposes how the ions follow a strain or a field, and directions in which it slides are pinned. That can leave one cell's modulus a fifth too high. The moduli are Voigt's averages, an upper bound. Neighbours are counted within 0.4 Å of the sum of their covalent radii but not across four-membered rings, and their means are over the atoms. The mean bond length averages each kind of bond's median. The formation energy is from the elements' crystals and molecules, whose runs had their own cutoff and k-meshes, with no correction. The electrons' responses are plain r²SCAN's. The spectrum is of independent electrons on a finer mesh, with the empty bands raised by HSE06's shift. Tauc's line is fitted where α is 100,000 to 400,000 per cm. The index is at 1550 nm, from that spectrum alone. The index leaves out the defects' absorption, below the Tauc gap or under 0.25 eV in r²SCAN. A nearly gapless cell's index can be a fifth from the others'.", "check_against_measurements": {"summary": "Against measurements on chalcogenide films and glasses, this method's mean error, and its root-mean-square error in a change, were: density 3% low and 4% (32 cases, and 1 with no value); Young's modulus 14% low and 20% (32 cases); index 7% high and 11% (18 cases); dielectric constant κ 4% high and 24% (8 cases, and 2 with no value); Tauc gap 22% low and 29% (27 cases). Over amorphous materials of all sorts, they were 1% high and 2% for 50 bond lengths, and 1% high and 13% for 53 coordination numbers. Between like materials the Tauc gap did no better than predicting no change. There were too few cases to judge dielectric constant κ. No formation energy or thermal conductivity was compared.", "properties": {"density": {"bar": "met", "least_change_taken_as_resolved": "10%"}, "Young's modulus": {"bar": "missed, with an error in a change of 20%, against a bar of 13% and 44% for predicting no change", "least_change_taken_as_resolved": "22%"}, "refractive index": {"bar": "missed, with an error in a change of 11%, against a bar of 3.5% and 22% for predicting no change", "least_change_taken_as_resolved": "13%"}, "mean bond length": {"bar": "missed, with an error in a change of 2.7% among films, against a bar of 2% and 22% for predicting no change", "least_change_taken_as_resolved": "4%"}, "mean coordination number": {"bar": "missed, with an error in a change of 13% (15% among films), against a bar of 10% and 69% for predicting no change", "least_change_taken_as_resolved": "17%"}}, "failed": {"Tauc gap, between like materials": "an error in a change of 29%, against a bar of 9% and 24% for predicting no change"}}, "atoms_in_the_cell": {"Ge": 16, "S": 9, "Se": 75}, "density_g_per_cm3": 3.988, "youngs_modulus_gpa": 9.907, "mean_coordination": 2.32, "mean_bond_length_angstrom": 2.352, "formation_energy_ev_per_atom": -0.051, "static_dielectric_constant": 7.808, "refractive_index": 2.481, "tauc_gap_ev": 1.714, "bulk_modulus_gpa": 10.234, "shear_modulus_gpa": 3.7, "electronic_dielectric_constant": 6.131, "hse06_gap_between_levels_at_gamma_ev": 2.03, "failures": [], "structure_from_the_learned_potential": {"cubic_cell_side_angstrom": 14.581, "positions_angstrom": {"Ge": [[1.971, 0.441, 0.915], [8.727, 3.244, 11.798], [7.92, 10.778, 8.131], [3.514, 12.35, 5.599], [3.919, 3.147, 0.019], [11.614, 7.793, 1.544], [1.139, 10.216, 6.964], [4.877, 6.49, 1.004], [13.092, 8.501, 8.284], [12.143, 3.147, 11.971], [7.046, 11.284, 11.448], [5.911, 1.681, 12.171], [1.401, 13.531, 8.111], [10.683, 2.716, 4.406], [11.915, 12.155, 12.712], [7.382, 2.324, 5.842]], "S": [[12.518, 3.98, 4.849], [6.104, 7.637, 6.539], [10.701, 0.818, 5.607], [13.509, 10.376, 7.144], [9.555, 3.272, 13.846], [7.381, 12.422, 9.536], [5.955, 2.248, 14.321], [7.947, 1.196, 11.479], [1.942, 11.42, 8.669]], "Se": [[5.882, 5.814, 7.809], [10.526, 3.505, 10.267], [10.956, 2.128, 2.139], [10.041, 13.0, 11.524], [5.068, 2.763, 5.597], [7.227, 8.721, 9.196], [13.385, 13.844, 10.725], [13.277, 14.138, 13.136], [13.73, 1.462, 6.636], [7.23, 7.317, 3.099], [3.183, 7.77, 2.119], [9.99, 6.493, 0.414], [6.721, 10.992, 6.114], [7.104, 0.258, 4.659], [2.706, 8.933, 13.44], [2.795, 14.46, 6.429], [11.652, 5.541, 8.231], [12.014, 9.768, 4.414], [1.624, 11.086, 4.841], [9.525, 12.12, 5.409], [0.28, 11.929, 1.461], [1.861, 0.031, 10.149], [8.759, 4.003, 4.921], [6.087, 5.23, 2.636], [5.245, 3.447, 10.716], [4.624, 11.156, 11.488], [0.22, 13.496, 3.205], [4.81, 12.683, 3.677], [1.011, 7.404, 13.03], [3.975, 8.92, 11.393], [4.651, 11.13, 7.288], [11.119, 8.814, 9.623], [4.162, 4.533, 6.951], [11.0, 10.775, 14.408], [13.487, 11.402, 11.085], [14.407, 0.821, 1.863], [13.298, 4.46, 2.818], [3.806, 5.342, 13.781], [10.17, 10.954, 7.431], [8.094, 9.174, 11.343], [12.711, 6.899, 6.6], [13.687, 13.768, 7.563], [4.293, 10.444, 2.816], [11.104, 1.616, 13.46], [0.853, 2.671, 7.633], [10.258, 8.984, 3.065], [4.788, 14.207, 11.886], [14.553, 3.938, 9.387], [0.289, 7.925, 9.742], [12.806, 5.205, 12.962], [14.23, 2.358, 11.146], [7.913, 7.331, 5.316], [10.914, 6.563, 12.854], [4.208, 0.05, 9.661], [5.118, 10.881, 0.691], [3.677, 0.896, 2.543], [8.03, 1.6, 7.998], [11.634, 12.071, 4.393], [7.094, 9.617, 0.492], [8.31, 12.538, 13.062], [6.974, 4.851, 11.519], [10.391, 1.646, 7.631], [3.366, 6.421, 4.145], [7.454, 0.765, 2.404], [6.34, 7.626, 14.089], [9.683, 0.138, 2.068], [13.817, 8.425, 11.861], [12.864, 9.355, 0.232], [2.163, 12.738, 0.246], [2.052, 8.024, 7.228], [3.452, 3.236, 2.327], [9.876, 6.999, 8.647], [2.174, 1.89, 13.626], [1.39, 6.869, 5.264], [13.509, 6.779, 2.643]]}}, "structure_relaxed_by_dft": {"cubic_cell_side_angstrom": 14.534, "positions_angstrom": {"Ge": [[1.656, 0.287, 0.735], [8.359, 3.216, 11.791], [7.948, 10.995, 8.202], [3.846, 11.959, 5.502], [3.527, 3.144, 0.266], [11.38, 7.929, 1.76], [1.197, 10.177, 7.08], [4.653, 6.463, 1.055], [13.072, 8.547, 8.48], [11.799, 3.324, 11.532], [6.857, 11.306, 11.478], [5.56, 1.639, 12.495], [1.793, 13.437, 8.007], [11.165, 2.951, 4.128], [11.725, 12.188, 12.706], [7.752, 2.341, 5.381]], "S": [[12.935, 4.223, 4.75], [5.367, 6.695, 6.935], [11.251, 1.024, 5.268], [13.507, 10.37, 7.21], [9.412, 3.29, 13.742], [7.145, 12.553, 9.61], [5.606, 2.275, 0.104], [7.537, 1.177, 11.589], [2.024, 11.35, 8.784]], "Se": [[6.053, 5.362, 8.468], [9.947, 3.563, 10.05], [11.464, 2.59, 1.802], [9.855, 13.01, 11.494], [5.477, 3.123, 5.548], [7.116, 8.919, 9.077], [12.993, 13.589, 10.456], [13.19, 14.197, 12.759], [0.36, 1.404, 5.879], [6.733, 7.229, 3.49], [2.943, 7.673, 2.218], [10.15, 6.258, 0.587], [7.176, 11.337, 5.993], [7.666, 0.302, 4.117], [2.628, 9.083, 13.717], [3.658, 14.031, 6.651], [11.355, 5.57, 8.131], [11.457, 9.775, 4.76], [1.741, 10.959, 4.929], [9.841, 12.814, 6.223], [0.566, 11.39, 0.784], [2.005, 0.294, 9.906], [9.125, 4.096, 4.582], [5.917, 5.137, 2.57], [4.768, 3.422, 11.098], [4.431, 10.992, 11.165], [0.05, 12.688, 2.652], [4.823, 12.657, 3.472], [0.877, 7.576, 13.399], [3.849, 8.835, 11.64], [5.098, 10.178, 6.41], [11.096, 8.747, 9.835], [5.243, 3.126, 7.851], [10.747, 11.019, 0.007], [13.375, 11.239, 11.22], [13.939, 0.152, 1.567], [13.654, 4.988, 2.798], [3.45, 5.309, 13.896], [10.311, 11.353, 8.011], [7.951, 9.212, 11.258], [12.738, 6.922, 6.779], [14.247, 13.952, 6.969], [4.261, 10.532, 2.471], [11.037, 1.773, 13.169], [1.22, 2.898, 7.455], [9.826, 8.815, 3.32], [4.533, 14.062, 12.339], [14.04, 3.963, 8.608], [0.325, 8.025, 9.973], [12.578, 5.427, 12.354], [13.718, 2.414, 10.467], [7.272, 6.834, 5.671], [10.682, 6.702, 12.881], [4.311, 14.24, 10.009], [5.291, 10.898, 0.416], [3.133, 0.727, 2.568], [8.377, 1.498, 7.524], [11.363, 12.049, 4.488], [7.12, 9.382, 0.522], [8.153, 12.559, 13.099], [6.537, 4.786, 11.866], [10.73, 1.819, 7.255], [3.215, 6.309, 4.216], [8.16, 0.843, 1.902], [6.186, 7.494, 14.066], [10.462, 0.442, 1.758], [13.72, 8.532, 12.064], [12.577, 9.578, 0.523], [2.291, 12.717, 14.331], [2.066, 7.986, 7.444], [2.863, 3.083, 2.532], [9.752, 7.212, 8.567], [1.849, 1.977, 13.595], [1.364, 6.742, 5.518], [13.425, 7.309, 2.877]]}}, "run_times": ["melt and quench on a learned NEP in LAMMPS, and an anneal on PET-MAD-S 1.6, 6 runs (100 atoms): 747 to 1,482 s each on 4 vCPUs (AMD EPYC, Intel Xeon).", "r²SCAN+rVV10 relaxation in VASP, 6 runs (100 atoms): 535 to 2,211 s each on 16 vCPUs (AMD EPYC, Intel Xeon).", "r²SCAN response to a field in VASP, 4 runs (100 atoms): 1,246 to 3,327 s each on 16 vCPUs (AMD EPYC, Intel Xeon).", "r²SCAN+rVV10 force constants in VASP, 4 runs (100 atoms): 608 to 1,622 s each on 16 vCPUs (AMD EPYC, Intel Xeon).", "r²SCAN+rVV10 elastic constants in VASP, 5 runs (100 atoms): 969 to 1,358 s each on 16 vCPUs (AMD EPYC, Intel Xeon).", "HSE06 levels in VASP, 4 runs (100 atoms): 164 to 182 s each on 16 vCPUs (AMD EPYC, Intel Xeon).", "r²SCAN optical spectrum in VASP, 4 runs (100 atoms): 470 to 1,127 s each on 16 vCPUs (AMD EPYC, Intel Xeon).", "r²SCAN+rVV10 elastic constants in VASP, with no result: 968 s on 16 vCPUs (AMD EPYC)."]}